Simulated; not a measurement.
{"material": "rutile TiO₂ with 2 Y for Ti and 1 Mo for Ti in 8 formula units, in the lowest arrangement found, stress-free", "wanted": "its permittivity, soft modes and gap, as a capacitor's dielectric", "series": ["rutile TiO₂ with 2 Y for Ti in 8 formula units, made neutral, in the lowest arrangement found, stress-free: what makes it neutral changes", "rutile TiO₂ with 2 M for Ti and 1 Mo for Ti in 8 formula units, in the lowest arrangement found, stress-free: M changes", "rutile TiO₂ with n times 2 Y for Ti and 1 Mo for Ti, in the lowest arrangement found, stress-free: the share changes", "rutile TiO₂ with 2 Y for Ti and 1 M for Ti in 8 formula units, in the lowest arrangement found, stress-free: M changes"], "method": "Plane-wave PAW DFT in VASP 6.6.1 (a patched build, r10), at 0 K and without spin, in a neutral periodic cell, Ti₅Y₂MoO₁₆. It has a cutoff of 600 eV, mostly the GW potentials, a correction for Pulay stress, and 16 k-points, moved a quarter of a step off Γ. The learned potential PET-MAD relaxed all 12 distinct arrangements of the added and missing atoms. It then searched for distortions from 202 shaken starts, and PBEsol relaxed its lowest 3 minima and went on from the lowest. The arrangements had two searches, of which the second and longer favoured symmetric ones, and replaced the first only if PBEsol put it 3 meV per formula unit lower. As the cell repeats, its added Mo and Y atoms form endless rows of sites under 4.7 Å apart. Each functional relaxed the atoms and the lattice itself, and went on downhill wherever a vibration at Γ was unstable, alone or with a strain, whose stiffness was taken from the learned potential. So only distortions with this cell's period were tried. Force constants are by central differences: along all 69 directions in PBEsol, and along the soft and polar ones (11 in r²SCAN+rVV10 and 11 in the LDA) in the others, with PBEsol's between the rest. Optical permittivities and Born charges are by perturbation theory, which VASP doesn't have for meta-GGAs. So each permittivity that is labelled r²SCAN+rVV10 has that functional's structure and forces, but PBEsol's optical part and Born charges on that structure. For fields of 1 MV/cm, the atoms are relaxed at fixed strain under the field's forces on their zero-field Born charges, with the symmetry that the field leaves. Gaps are on a finer mesh through Γ. A hybrid's is for the r²SCAN+rVV10 structure, as PBEsol's gap there plus the hybrid's change from it on a coarse mesh. The dielectric-dependent hybrid is PBE0 with its share of exact exchange set to 1 over PBEsol's mean optical permittivity there.", "definitions": "Permittivities are relative and at fixed strain, for one domain with classical ions at 0 K, and have no part from moving walls, hopping defects or carriers. a, b and c are the conventional axes of the ideal rutile structure, as this cell deforms them. Where it shears them, values along a, b and c are along the three perpendicular directions that lie nearest to them. A mean is a third of the trace. A numerical range is for every force constant being 0.1 eV/Å² stiffer or softer, and a permittivity is given as over a value where a direction that carries a dipole is too flat to resolve. The permittivity between two fields is the change in electric displacement over the change in field, each applied to the relaxed cell. An axis's soft mode is the lowest transverse vibration that gives at least a tenth of the ions' permittivity along it, or else the one that gives most. Where several give about a tenth, a slight change in the forces can change which that is. A negative frequency is an imaginary one. A polar distortion is one that allows a polarisation which the ions on their ideal sites wouldn't, and may be only a dopant's off-centring. Shifts are from the nearest ideal sites, less the anions' mean shift. Their polarisation has no part from the electrons, and includes that of the atoms that move around a dopant or vacancy, which isn't ferroelectricity. Space groups hold within 0.012 Å, and coordinations are Hoppe's effective ones. A cell's framework is the bonds of the cations on Ti's sites, up to 1.3 times each one's mean length. The cell counts as its phase while it keeps most of the ideal framework's bonds, gains few others, and keeps roughly its shape, so it may be tilted, distorted, or rebuilt around a dopant.", "known_errors": ["Against measurements, where the first method is judged by marks that were set beforehand. In these checks alone, a cell with any polar distortion counts as having a 1/ε of 0, since none of the measured crystals is ferroelectric.", "1/ε of rutile, anatase, SnO₂ and GeO₂ at room temperature, in r²SCAN+rVV10, PBEsol and the LDA: 7 values are off by a mean 27%, 31% and 21%, or with signs −23%, −31% and −19% (mark 20%). That misses.", "1/ε of rutile, titanates and BaZrO₃ under 50 K, in r²SCAN+rVV10, PBEsol and the LDA: 6 values are off by a mean 32%, 49% and 31%, or with signs −27%, −49% and −2.7% (mark 20%). That misses.", "1/ε between undoped oxides or their axes, in r²SCAN+rVV10, PBEsol and the LDA: 20 changes are off by 23%, 24% and 26% of their mean size (mark 50%); the sign is right in 20, 20 and 20 of 20 (mark 80%). That passes. Scored again afterwards, with each polar cell's own permittivity: 20 changes are off by 24%, 26% and 26% of their mean size; the sign is right in 20, 19 and 20 of 20.", "1/ε with doping or alloying, in rutile, perovskites and MgO, where Al in rutile has only a sign, in r²SCAN+rVV10, PBEsol and the LDA: 7 changes are off by 132%, 122% and 136% of their mean size (mark 50%); the sign is right in 8, 5 and 7 of 10 (mark 80%). That misses. Scored again afterwards, with each polar cell's own permittivity: 7 changes are off by 62%, 72% and 63% of their mean size; the sign is right in 8, 6 and 7 of 10.", "SrTiO₃'s permittivity between ±1 MV/cm at room temperature, from a fit that is probably extrapolated, and which of two directions in rutile a field lowers more, in r²SCAN+rVV10, PBEsol and the LDA: 1 value is off by 39%, 54% and 17%, or with signs 39%, 54% and 17% (mark 30%); the sign is right in 1, 1 and 1 of 1 (mark 100%). That misses.", "Undoped oxides' soft modes at room temperature, in r²SCAN+rVV10, PBEsol and the LDA: 11 values are off by a mean 17%, 27% and 15%, or with signs −14%, −27% and −9% (mark 15%). That misses.", "Undoped oxides' lattice constants at room temperature, in r²SCAN+rVV10, PBEsol and the LDA: 12 values are off by a mean 0.2%, 0.3% and 1.2%, or with signs −0.2%, −0.3% and −1.2% (mark 0.5%). That passes.", "Undoped oxides' optical permittivity, which for the first method is PBEsol's on its structure, in r²SCAN+rVV10, PBEsol and the LDA: 7 values are off by a mean 15%, 16% and 15%, or with signs 15%, 16% and 15% (mark 10%). That misses.", "Undoped oxides' gaps, mostly optical ones, in HSE06, the dielectric-dependent hybrid, r²SCAN+rVV10, PBEsol and the LDA: 18 values are off by a mean 8%, 6%, 29%, 42% and 40%, or with signs −2.6%, 3.0%, −29%, −42% and −40% (mark 10%); 11 changes are off by 38%, 20%, 38%, 48% and 43% of their mean size (mark 50%); the sign is right in 10, 11, 10, 9 and 10 of 11 (mark 80%). That passes.", "Undoped rutile TiO₂ is much too soft here. Its permittivity in r²SCAN+rVV10 is about 270 along a and 440 along c, against a measured 90 and 167 at room temperature, and 115 and 251 at 4 K (Samara and Peercy). So it probably turns polar too readily with strain or dopants. In PBEsol even the stress-free crystal distorts, by its vibration at (½, ½, ¼), which the real one doesn't.", "A ferroelectric cell's permittivity is that of one frozen domain. So a dopant or strain that makes it more polar can lower it here, and yet raise it at room temperature, by bringing the Curie point nearer. No such permittivity has a check against measurements.", "A finer k-mesh moved a soft mode's force constant by up to 0.1 eV/Å² in rutile, anatase and SrTiO₃, which is about 3% of a permittivity of 100, and 30% of one of 1,000. Equivalent axes can differ by as much. Four cases were repeated whole on finer meshes, which moved their gaps by under 1%.", "In the first 63 repeats in Quantum ESPRESSO, with other potentials, PBEsol's 1/ε differed by a median 3%. Soft crystals differed more: KTaO₃'s permittivity was about 330 here and 2,500 there, and BaO's 109 and 75.", "A doped cell is one arrangement, and not an average over them. So the arrangement, and the cell's shape, can decide the sign of a change, and of a trend with the share.", "The learned potential slightly favours polar forms. Of the first 135 cells that were searched again from another seed, two ended lower, by 1 and 4 meV per formula unit. "], "doubts": ["Some of these results are doubtful; see the notes after them."], "static_permittivity_along_a_b_c": {"r²SCAN+rVV10": [40.8, 40.8, 33.2], "PBEsol": [46.1, 46.1, 35.9], "LDA": [38.4, 38.4, 39.0]}, "mean_static_permittivity": {"r²SCAN+rVV10": 38.2, "PBEsol": 42.7, "LDA": 38.6}, "principal_static_permittivities": {"r²SCAN+rVV10": [16.7, 33.2, 64.9], "PBEsol": [17.6, 35.9, 74.7], "LDA": [18.3, 39.0, 58.5]}, "optical_permittivity_along_a_b_c": {"PBEsol on the r²SCAN+rVV10 structure": [5.38, 5.38, 5.95], "PBEsol": [5.38, 5.38, 5.95], "LDA": [5.5, 5.5, 6.09]}, "along b (the most polarisable axis in PBEsol)": {"static_permittivity's_numerical_range": {"r²SCAN+rVV10": [39.8, 41.8], "PBEsol": [44.8, 47.6], "LDA": [37.5, 39.3]}, "permittivity_between_fields_of_±1_MV_per_cm": {"r²SCAN+rVV10": 40.3, "PBEsol": 45.3, "LDA": 38.1}, "polarisation_gained_in_each_field_uC_per_cm2": {"r²SCAN+rVV10": [3.45, 3.5], "PBEsol": [3.88, 3.96], "LDA": [3.26, 3.31]}, "energy_stored_in_each_field_J_per_cm3": {"r²SCAN+rVV10": [1.7, 1.74], "PBEsol": [1.91, 1.96], "LDA": [1.61, 1.65]}}, "soft_mode_along_a_b_c_per_cm": {"r²SCAN+rVV10": [163, 163, 73], "PBEsol": [156, 156, 68], "LDA": [168, 168, 58]}, "its_share_of_the_ions'_permittivity": {"r²SCAN+rVV10": [0.42, 0.42, 0.21], "PBEsol": [0.42, 0.42, 0.24], "LDA": [0.33, 0.33, 0.35]}, "the_cell's_lowest_and_highest_optical_vibration_per_cm": {"PBEsol": [48, 898]}, "gap_eV": {"r²SCAN+rVV10": 2.77, "PBEsol": 2.4, "LDA": 2.35, "HSE06": 3.9, "dielectric-dependent hybrid": 4.02}, "dielectric-dependent_hybrid's_share_of_exact_exchange": 0.18, "space_group": {"r²SCAN+rVV10": "Imm2, with a polar distortion", "PBEsol": "Imm2, with a polar distortion", "LDA": "Imm2, with a polar distortion"}, "a_b_c_A": {"r²SCAN+rVV10": [4.753, 4.753, 3.175], "PBEsol": [4.756, 4.756, 3.163], "LDA": [4.706, 4.706, 3.132]}, "angles_deg": {"r²SCAN+rVV10": [90.0, 90.0, 85.1], "PBEsol": [90.0, 90.0, 85.1], "LDA": [90.0, 90.0, 85.6]}, "volume_per_formula_unit_A3": {"r²SCAN+rVV10": 35.74, "PBEsol": 35.65, "LDA": 34.59}, "mean_polar_shift_of_Ti_along_a_b_c_A": {"r²SCAN+rVV10": [0.045, 0.045, 0.0], "PBEsol": [0.045, 0.045, 0.0], "LDA": [0.038, 0.038, 0.0]}, "polarisation_of_the_ions'_shifts_by_formal_charges_uC_per_cm2": {"r²SCAN+rVV10": 16.0, "PBEsol": 15.6, "LDA": 14.5}, "what_explains_them_in_r²SCAN+rVV10": {"by_element": {"Ti": {"mean_bond_A": 1.919, "shortest_bond_A": 1.785, "coordination": 5.1, "largest_shift_A": 0.44, "mean_PBEsol_born_charge_along_a_b_c_e": [5.19, 5.19, 6.11]}, "Mo": {"mean_bond_A": 1.787, "shortest_bond_A": 1.744, "coordination": 3.9, "largest_shift_A": 0.44, "mean_PBEsol_born_charge_along_a_b_c_e": [4.98, 4.98, 5.32]}, "Y": {"mean_bond_A": 2.23, "shortest_bond_A": 2.192, "coordination": 5.9, "largest_shift_A": 0.22, "mean_PBEsol_born_charge_along_a_b_c_e": [4.46, 4.46, 4.86]}, "O": {"largest_shift_A": 0.3, "mean_PBEsol_born_charge_along_a_b_c_e": [-2.49, -2.49, -2.85]}}, "framework's_bonds": {"ideal": 48, "lost": 4, "new": 0}, "valence_edge": {"over_the_mean_potential_at_the_oxygen_cores_eV": 122.48, "elements'_shares": {"O": 0.97}}, "conduction_edge": {"over_the_mean_potential_at_the_oxygen_cores_eV": 125.25, "elements'_shares": {"Ti": 0.59, "Mo": 0.25, "O": 0.13}}}, "changes": {"from": "rutile TiO₂, stress-free", "1000 over the mean static permittivity": {"r²SCAN+rVV10": 23.1, "PBEsol": 21.3, "LDA": 21.8, "methods_agree_on_the_sign": "yes"}, "the permittivity between fields of ±1 MV/cm along the most polarisable axis": {"r²SCAN+rVV10": -263.7, "PBEsol": -369.7, "LDA": -233.9, "methods_agree_on_the_sign": "yes"}, "the gap, in eV": {"r²SCAN+rVV10": 0.56, "PBEsol": 0.53, "LDA": 0.51, "HSE06": 0.5, "dielectric-dependent hybrid": 1.02, "methods_agree_on_the_sign": "yes"}}, "r²SCAN+rVV10_structure": {"cell_A": [[4.952, 4.952, 0.0], [4.546, -4.546, 0.0], [-4.749, -0.203, -6.35]], "fractional_positions": {"Ti": "0.3827 0.8750 0.7500; 0.1074 0.6512 0.3024; 0.3116 0.2550 0.5099; 0.5550 0.0988 0.1976; 0.5516 0.4950 0.9901", "Mo": "0.9358 0.3750 0.7500", "Y": "0.9824 0.0101 0.0202; 0.7122 0.7399 0.4798", "O": "0.3996 0.1839 0.7500; 0.3996 0.5661 0.7500; 0.0599 0.7616 0.5231; 0.4153 0.7549 0.5098; 0.1474 0.3522 0.2963; 0.1474 0.9442 0.2963; 0.1947 0.4850 0.9701; 0.8474 0.1041 0.7500; 0.8474 0.6459 0.7500; 0.5502 0.2335 0.4669; 0.9746 0.2650 0.5299; 0.6011 0.3978 0.2037; 0.2868 0.9884 0.9769; 0.6555 0.9951 0.9902; 0.6011 0.8058 0.2037; 0.8333 0.5165 0.0331"}}, "notes_on_the_results": {"doubts": ["In r²SCAN+rVV10, PBEsol and the LDA the cell is polar, so its permittivity may be a frozen ferroelectric's, and far from that at room temperature."]}, "run_times": ["a search with the learned potential PET-MAD, 3 runs (24 atoms): 102 to 124 s each on 16 vCPUs (AMD EPYC, Intel Xeon).", "a search with the learned potential PET-MAD, 3 runs (24 atoms): 195 to 207 s each on 32 vCPUs (AMD EPYC, Intel Xeon).", "PBEsol relaxation in VASP, 10 runs (24 atoms): 66 to 561 s each on 16 vCPUs (AMD EPYC, Intel Xeon).", "PBEsol forces on displaced atoms in VASP, 10 runs (24 atoms): 899 to 1,863 s each on 16 vCPUs (AMD EPYC, Intel Xeon).", "r²SCAN+rVV10 relaxation in VASP, 3 runs (24 atoms): 434 to 1,250 s each on 16 vCPUs (AMD EPYC).", "PBEsol permittivity and Born charges by perturbation theory in VASP, 3 runs (24 atoms): 735 to 2,392 s each on 16 vCPUs (AMD EPYC, Intel Xeon).", "r²SCAN+rVV10 forces on displaced atoms in VASP, 8 runs (24 atoms): 721 to 1,462 s each on 16 vCPUs (AMD EPYC, Intel Xeon).", "r²SCAN+rVV10 relaxation under constant forces in VASP, 2 runs (24 atoms): 1,436 to 1,564 s each on 16 vCPUs (AMD EPYC).", "r²SCAN+rVV10 levels on a fine mesh in VASP (24 atoms): 661 s on 16 vCPUs (AMD EPYC).", "PBEsol relaxation under constant forces in VASP, 2 runs (24 atoms): 310 to 317 s each on 16 vCPUs (AMD EPYC).", "PBEsol levels on a fine mesh in VASP, 4 runs (24 atoms): 304 to 549 s each on 16 vCPUs (AMD EPYC).", "LDA relaxation in VASP, 3 runs (24 atoms): 132 to 451 s each on 16 vCPUs (AMD EPYC, Intel Xeon).", "LDA forces on displaced atoms in VASP, 6 runs (24 atoms): 139 to 1,360 s each on 16 vCPUs (AMD EPYC, Intel Xeon).", "LDA permittivity and Born charges by perturbation theory in VASP (24 atoms): 1,523 s on 16 vCPUs (AMD EPYC).", "LDA relaxation under constant forces in VASP, 2 runs (24 atoms): 262 to 293 s each on 16 vCPUs (AMD EPYC).", "LDA levels on a fine mesh in VASP (24 atoms): 406 s on 16 vCPUs (AMD EPYC).", "HSE06 single point in VASP, 3 runs (24 atoms): 594 to 748 s each on 32 vCPUs (AMD EPYC, Intel Xeon).", "dielectric-dependent hybrid single point in VASP (24 atoms): 614 s on 32 vCPUs (Intel Xeon)."]}